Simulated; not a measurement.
{"formula": "BaSr3Co4O12", "space_group": "P1", "property": "electric field gradients and quadrupole couplings", "method": {"name": "r²SCAN+U (U = 2.3 eV on Co)", "program": "dft", "known_error": "In our tests on 74 crystals, none a known magnet or with a U, 83 quadrupole couplings lay typically 10% from the measured ones, but small ones can be far off, and in four salts with nearly degenerate d orbitals Fe's Mössbauer splittings were mostly 1.6 to 3 times too large."}, "notes": ["The gradients are for atoms at rest. Vzz is the tensor's principal value of largest size. A coupling is the size of eQVzz/h, for the isotope's tabulated quadrupole moment Q (Stone, IAEA, INDC(NDS)-0833, 2021). A site's number counts its element's sites in the structure's order.", "The gradients are those of the magnetic state, whose order, uneven filling of the orbitals or slight distortion can give a site a gradient or an asymmetry that the structure's symmetry forbids. Where it makes a site's atoms differ, the largest is given. An NQR line leaves out the hyperfine field of that order, which would split it.", "The remaining notes are on the crystal's structure and ground state.", "In our tests on oxides, the gap in r²SCAN with a U missed measured ones by 0.5 eV on average, and was about as often too wide as too narrow.", "r²SCAN+U can choose the wrong magnetic order, or give one to a crystal that really has none.", "With a U, an order of the d orbitals can distort a crystal far more than it really does."], "caution": "The crystal's structure or ground state is in some doubt; see the notes after the results.", "values": {"sites": {"Ba": {"Vzz_1e21_V_per_m2": 12.0, "asymmetry": 0.1, "isotope": "137Ba", "quadrupole_coupling_size_MHz": 68.6, "highest_NQR_line_MHz": 34.3}, "Sr1": {"Vzz_1e21_V_per_m2": 5.15, "asymmetry": 0.71, "isotope": "87Sr", "quadrupole_coupling_size_MHz": 38.0, "highest_NQR_line_MHz": 6.07}, "Sr2": {"Vzz_1e21_V_per_m2": 5.48, "asymmetry": 0.09, "isotope": "87Sr", "quadrupole_coupling_size_MHz": 40.4, "highest_NQR_line_MHz": 6.73}, "Sr3": {"Vzz_1e21_V_per_m2": 5.1, "asymmetry": 0.66, "isotope": "87Sr", "quadrupole_coupling_size_MHz": 37.6, "highest_NQR_line_MHz": 6.04}, "Co1": {"Vzz_1e21_V_per_m2": -13.2, "asymmetry": 0.24, "Vzz_axis": "at 80° to its shortest bond (to O)", "isotope": "59Co", "quadrupole_coupling_size_MHz": 134, "highest_NQR_line_MHz": 28.5}, "Co2": {"Vzz_1e21_V_per_m2": -14.7, "asymmetry": 0.18, "Vzz_axis": "at 78° to its shortest bond (to O)", "isotope": "59Co", "quadrupole_coupling_size_MHz": 149, "highest_NQR_line_MHz": 31.8}, "Co3": {"Vzz_1e21_V_per_m2": -15.2, "asymmetry": 0.05, "Vzz_axis": "at 76° to its shortest bond (to O)", "isotope": "59Co", "quadrupole_coupling_size_MHz": 155, "highest_NQR_line_MHz": 33.1}, "Co4": {"Vzz_1e21_V_per_m2": -14.5, "asymmetry": 0.16, "Vzz_axis": "at 80° to its shortest bond (to O)", "isotope": "59Co", "quadrupole_coupling_size_MHz": 147, "highest_NQR_line_MHz": 31.4}, "O1": {"Vzz_1e21_V_per_m2": -8.91, "asymmetry": 0.06, "isotope": "17O", "quadrupole_coupling_size_MHz": 5.52, "highest_NQR_line_MHz": 1.65}, "O2": {"Vzz_1e21_V_per_m2": -9.84, "asymmetry": 0.13, "isotope": "17O", "quadrupole_coupling_size_MHz": 6.09, "highest_NQR_line_MHz": 1.82}, "O3": {"Vzz_1e21_V_per_m2": -8.51, "asymmetry": 0.17, "isotope": "17O", "quadrupole_coupling_size_MHz": 5.27, "highest_NQR_line_MHz": 1.57}, "O4": {"Vzz_1e21_V_per_m2": -7.63, "asymmetry": 0.3, "isotope": "17O", "quadrupole_coupling_size_MHz": 4.73, "highest_NQR_line_MHz": 1.39}, "O5": {"Vzz_1e21_V_per_m2": -9.35, "asymmetry": 0.13, "isotope": "17O", "quadrupole_coupling_size_MHz": 5.79, "highest_NQR_line_MHz": 1.73}, "O6": {"Vzz_1e21_V_per_m2": -8.98, "asymmetry": 0.11, "isotope": "17O", "quadrupole_coupling_size_MHz": 5.56, "highest_NQR_line_MHz": 1.66}, "O7": {"Vzz_1e21_V_per_m2": -8.27, "asymmetry": 0.11, "isotope": "17O", "quadrupole_coupling_size_MHz": 5.12, "highest_NQR_line_MHz": 1.53}, "O8": {"Vzz_1e21_V_per_m2": -9.6, "asymmetry": 0.18, "isotope": "17O", "quadrupole_coupling_size_MHz": 5.94, "highest_NQR_line_MHz": 1.77}, "O9": {"Vzz_1e21_V_per_m2": -8.31, "asymmetry": 0.24, "isotope": "17O", "quadrupole_coupling_size_MHz": 5.15, "highest_NQR_line_MHz": 1.53}, "O10": {"Vzz_1e21_V_per_m2": -9.31, "asymmetry": 0.11, "isotope": "17O", "quadrupole_coupling_size_MHz": 5.76, "highest_NQR_line_MHz": 1.73}, "O11": {"Vzz_1e21_V_per_m2": -9.75, "asymmetry": 0.07, "isotope": "17O", "quadrupole_coupling_size_MHz": 6.04, "highest_NQR_line_MHz": 1.81}, "O12": {"Vzz_1e21_V_per_m2": -8.5, "asymmetry": 0.06, "isotope": "17O", "quadrupole_coupling_size_MHz": 5.26, "highest_NQR_line_MHz": 1.58}}}, "structure": {"cell": {"a": 4.857, "b": 5.493, "c": 9.394, "alpha": 90.08, "beta": 90.68, "gamma": 90.03}, "sites": [["Ba", "1a", 0, 0, 0], ["Sr", "1a", 0.012, 0.5001, 0.5017], ["Sr", "1a", 0.5037, 0.4985, 0.1692], ["Sr", "1a", 0.5166, 0.9992, 0.6674], ["Co", "1a", 0.1762, 0.4996, 0.8305], ["Co", "1a", 0.3529, 0.9995, 0.3407], ["Co", "1a", 0.6762, 0.4997, 0.8301], ["Co", "1a", 0.8533, 0.9998, 0.3405], ["O", "1a", 0.095, 0.2271, 0.2662], ["O", "1a", 0.1063, 0.772, 0.2662], ["O", "1a", 0.119, 0, 0.4923], ["O", "1a", 0.4082, 0.4998, 0.6797], ["O", "1a", 0.4323, 0.7233, 0.9081], ["O", "1a", 0.4355, 0.2757, 0.9077], ["O", "1a", 0.5893, 0.0002, 0.1886], ["O", "1a", 0.6078, 0.2251, 0.4153], ["O", "1a", 0.6177, 0.7742, 0.415], ["O", "1a", 0.9141, 0.7223, 0.7521], ["O", "1a", 0.9174, 0.277, 0.7519], ["O", "1a", 0.9365, 0.4999, 0.9828]], "relaxed_in": "r²SCAN+U (U = 2.3 eV on Co)", "starting_structure": "a calculated one from the Materials Project"}, "ground_state": {"method": "r²SCAN+U", "program": "dft", "energy_above_hull_meV_per_atom": 8, "magnetic_order": "ferrimagnetic"}, "notes_on_the_results": {"notes": ["By Löwdin's projections, Co2's d orbitals hold 7.12 electrons, and dxy + dx²−y² − (dxz + dyz)/2 − dz² is −0.51, with z along the axis of Vzz; Co3's d orbitals hold 7.12 electrons, and dxy + dx²−y² − (dxz + dyz)/2 − dz² is −0.53, with z along the axis of Vzz; Co4's d orbitals hold 7.12 electrons, and dxy + dx²−y² − (dxz + dyz)/2 − dz² is −0.50, with z along the axis of Vzz. These counts move charge from anions to cations, so they compare only between sites with like neighbours, and to about 0.03 electron. A positive imbalance makes Vzz more positive, but uneven p orbitals, which aren't counted, often outweigh it.", "The remaining notes are on the crystal's structure and ground state.", "The crystal's relaxation moved far from the starting structure.", "The crystal's structure is within 0.1 Å of space group Pm.", "The crystal's relaxation began in space group Pmm2 with 20 atoms in the primitive cell, and didn't keep that symmetry.", "Its opposed Co moments are equal, as in an antiferromagnet, and it counts as ferrimagnetic only because no symmetry relates their sites.", "The pattern of the opposed spins is in doubt, since the order that was lowest in rougher runs seems to lack a change of structure by which the ground state gained.", "The electrons with a U may settle in several states, and this is the lowest that a search found in this cell."]}, "run_times": {"this_property": ["r²SCAN+U single point with electric field gradients (20 atoms, 144 k-points, spin-polarised): 96 s on 16 vCPUs (AMD EPYC).", "r²SCAN+U single point (20 atoms, 144 k-points, spin-polarised): 2.2 min on 16 vCPUs (AMD EPYC).", "Together these used 60 vCPU-minutes."]}}